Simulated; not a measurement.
{"formula": "Nb2VRu", "space_group": "P4/mmm", "property": "optical response and colour of a metal", "method": {"name": "r²SCAN", "program": "dft", "known_error": "In our tests on 21 metals, its reflectance near 633 nm missed the measured one by 4 percentage points in the median, but by 19 to 28 in copper, TiN and AuAl₂, and in an earlier test by 38 in VN."}, "notes": ["The spectrum is that of independent particles, without local fields or spin–orbit coupling. The free electrons' damping isn't calculated, but taken as 0.1 eV. The transitions between bands are smeared by 0.1 eV, and their lifetimes, which would smooth peaks and dips, are left out.", "A reflectance is a flat surface's at normal incidence, and the colour is that of its mirror reflection in daylight. They and ε are means over polarisations. The film is free-standing and has that mean ε, and the sunlight is AM1.5G. The sphere is far smaller than the wavelength, and a value for a range is a mean over photon energy. The dip is the lowest clear local minimum from 390 to 750 nm, and its place is only rough.", "The lowest plasmon is taken as the first energy at which ε₁ rises through zero with an ε₂ under 2, or under 5 if that zero is sharp. The strongest peak of energy loss can lie far higher. Over 8 eV ε₁ often grazes zero, so the plasmon can be many eV wide, and another zero could have counted. Its energy hasn't been tested against measurement."], "structure": {"cell": {"a": 3.14, "c": 6.35}, "sites": [["Nb", "2g", 0, 0, 0.2461], ["V", "1c", 0.5, 0.5, 0], ["Ru", "1d", 0.5, 0.5, 0.5]], "relaxed_in": "r²SCAN", "starting_structure": "a calculated one from the Alexandria database"}, "values": {"unscreened_plasma_energy_of_free_electrons_eV": 5.3, "least_unscreened_plasma_energy_over_polarisations_eV": 4.58, "polarisation_of_plasmon_and_onset": "across c", "lowest_plasmon_eV": 10.89, "interband_onset_eV": null, "reflectance_percent": {"450 nm": 56, "550 nm": 54, "633 nm": 59, "650 nm": 61}, "permittivity_at_633_nm": {"ε1": -2.7, "ε2": 25}, "dip_in_reflectance": {"wavelength_nm": 540, "reflectance_percent": 54}, "interband_ε2": {"0.5 eV": 72, "0.75 eV": 69, "1 eV": 58, "1.25 eV": 44, "1.5 eV": 34, "2 eV": 24, "3 eV": 24, "5 eV": 15}, "plasmonic_quality_−ε1/ε2_at_633_nm": 0.11, "colour_CIELAB": {"L*": 79, "a*": 3, "b*": 0, "C*": 3}, "sunlight_absorbed_by_an_opaque_piece_percent": 36, "daylight_through_a_10_nm_film_percent": 18, "width_of_hyperbolic_range_eV": 0.0, "absorption_of_a_small_sphere_in_water_um2_per_um3": {"400 to 700 nm": 10, "700 to 1350 nm": 3.6}, "mean_interband_ε2_from_800_to_2500_nm": 55}, "ground_state": {"method": "r²SCAN", "program": "dft", "energy_above_hull_meV_per_atom": 25, "magnetic_order": "none"}, "notes_on_the_results": {"notes": ["The free electrons' plasma energy is 5.30 eV (5.6 across c and 4.6 along c). The plasmon is given for light polarised across c, where the crystal conducts best. That polarisation's ε₁ first rises through zero at 2.16 eV, but with an ε₂ of 22 that is too damped to count as a plasmon. The lowest zero that is sharp, or has little loss, is the plasmon at 10.89 eV.", "For light polarised across c, the ε₂ of the transitions between bands is already over 1 at 0.3 eV, the lowest energy that is looked at, so no onset is given. A clear window, in which it stays under 1 just above the plasmon, is looked for only where the plasmon lies under 5 eV.", "At 633 nm, by axis, ε is −4.4 + 26i across c and 0.81 + 25i along c. Depending on the polarisation, it reflects 61% across c and 56% along c, a contrast of 5 points.", "The absorption of a small sphere of it in water has no strong, clear peak between 0.5 and 5 eV, but rises to 30 μm² per μm³ by 5 eV. The sphere's plasmon needs ε₁ near −3.5 and a small ε₂.", "From 1.93 eV to 2.15 eV, ε₁ is negative for one polarisation and positive for another, and that is the widest of several such stretches. But to count as hyperbolic it has to be larger in size than ε₂ in both, and no such range is 0.05 eV wide. Within that stretch it comes nearest at 2.04 eV, where ε is −3.0 + 24i across c and 3.0 + 24i along c."]}, "run_times": {"this_property": ["r²SCAN single point with independent-particle optics (4 atoms, 968 k-points, 484-point k-mesh for the optics, 68 bands, k·p interpolation between the k-points): 44 s on 4 vCPUs (AMD EPYC)."]}}